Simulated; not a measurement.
{"formula": "TaIrCuAl", "space_group": "F-43m", "property": "relaxed structure and formation energy", "method": {"name": "r²SCAN", "program": "dft", "known_error": "On alloys and other crystals with few anions or none in our tests, it missed measured formation enthalpies by 0.05 eV per atom and volumes by 1.5% on average. Its competing phases and elements may have used any of our builds. Put on one zero, their energies agreed within 0.13 meV per atom in nine of ten, but about one magnetic run in fifty ended in another state."}, "notes": ["A learned potential took the relaxation's first steps, and DFT finished it. No distortion of lower symmetry was looked for, except any that an order of spins or orbitals brings, so the crystal may be unstable against one.", "The values with spin–orbit coupling rest on a further run, with no atom moved. All the others leave it out.", "The hull is built from a list of measured and predicted phases of these elements, in the same method. Most of those were relaxed by a learned potential and then loosely by DFT, which in a few left the potential's cell as it was.", "In our tests the cohesive energies of 22 transition metals missed by 0.4 eV per atom on average, and a compound carries its elements' errors in proportion.", "The formation energy is relative to bcc Ta, fcc Ir, fcc Cu and fcc Al.", "Our list of phases has no other structure of this formula, so none was compared.", "In an intermetallic compound, boride, carbide or silicide of a transition metal, the gap in r²SCAN can be too wide as well as too narrow."], "caution": "Some of these results are doubtful; see the notes after them.", "structure": {"cell": {"a": 6.153}, "sites": [["Ta", "4a", 0, 0, 0], ["Ir", "4c", 0.25, 0.25, 0.25], ["Cu", "4d", 0.75, 0.75, 0.75], ["Al", "4b", 0.5, 0.5, 0.5]], "relaxed_in": "r²SCAN", "before_relaxation": {"source": "a calculated one from the Open Quantum Materials Database", "space_group": "F-43m", "cell": {"a": 6.187}, "sites": [["Ta", "4a", 0, 0, 0], ["Ir", "4c", 0.25, 0.25, 0.25], ["Cu", "4d", 0.75, 0.75, 0.75], ["Al", "4b", 0.5, 0.5, 0.5]]}}, "values": {"formation_energy_eV_per_atom": -0.551, "energy_above_hull_meV_per_atom": 45, "cohesive_energy_eV_per_atom": 6.19, "band_gap_eV": 0.3, "gap_is_direct": false, "least_direct_gap_eV": 1.16, "density_g_per_cm3": 13.22, "volume_Å3_per_atom": 14.56, "magnetic_order": "none", "formation_energy_with_spin_orbit_eV_per_atom": -0.555, "band_gap_with_spin_orbit_eV": 0.3, "least_direct_gap_with_spin_orbit_eV": 1.01, "dimensions_of_bonding": 3, "is_polar": false, "nearest_neighbours_Å": {"Ir–Al": 2.66, "Ta–Cu": 2.66, "Ta–Ir": 2.66}, "neighbours": {"Ta": "4 Ir at 2.66 Å, 4 Cu at 2.66 Å and 6 Al at 3.08 Å", "Ir": "4 Ta at 2.66 Å, 4 Al at 2.66 Å and 6 Cu at 3.08 Å", "Cu": "4 Ta at 2.66 Å, 4 Al at 2.66 Å and 6 Ir at 3.08 Å", "Al": "4 Ir at 2.66 Å, 4 Cu at 2.66 Å and 6 Ta at 3.08 Å"}, "lowest_mixture_of_other_formulas": [{"formula": "Ta3Ir", "space_group": "Pm-3n", "share_of_atoms": 0.286, "formation_energy_eV_per_atom": -0.542, "structure_is_by_analogy": true}, {"formula": "IrCuAl2", "space_group": "Cmme", "share_of_atoms": 0.286, "formation_energy_eV_per_atom": -0.723, "structure_is_from": "the Materials Project"}, {"formula": "Cu5Al", "space_group": "P-62m", "share_of_atoms": 0.214, "formation_energy_eV_per_atom": -0.137, "structure_is_from": "Alexandria"}, {"formula": "TaIr3Al2", "space_group": "P4/mmm", "share_of_atoms": 0.214, "formation_energy_eV_per_atom": -0.958, "structure_is_from": "Alexandria"}], "energy_above_that_mixture_meV_per_atom": 45}, "notes_on_the_results": {"notes": ["With a gap as narrow as this crystal's, r²SCAN can put the wrong valley lowest, as it does in Ge.", "No moments survive from a start with parallel spins.", "The band gap is indirect, from L to X. The least direct gap lies at a point near k = (0.67, 0.67, 0). Here k is in the reciprocal axes of the conventional cell."]}, "run_times": {"relaxation_and_ground_state": ["The learned potential PET-MAD, first guess at the structure, which DFT may not use (4 atoms): 13 s on 4 vCPUs (AMD EPYC).", "r²SCAN single point, 4 runs (4 atoms): from 5 s (6×6×6 k-mesh) to 6 s (9×9×9 k-mesh) on 4 vCPUs (AMD EPYC), summing to 23 s.", "r²SCAN relaxation (4 atoms, 7×7×7 k-mesh, 4 steps): 8 s on 4 vCPUs (AMD EPYC).", "r²SCAN single point with band energies, 2 runs (4 atoms, 7×7×7 k-mesh): 5 s (bands at 74 k-points) and 5 s (bands at 13 k-points) on 4 vCPUs (AMD EPYC).", "r²SCAN+SOC single point with band energies (4 atoms, 6×6×6 k-mesh, bands at 10 k-points): 8 s on 4 vCPUs (AMD EPYC).", "Together these used 4.1 vCPU-minutes."]}}